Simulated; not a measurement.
{"material": "amorphous SiO₂/largely crystalline HfO₂ with an oxide layer of 75% Tc and 25% Nb", "family": "dipole layers between amorphous silica and largely crystalline hafnia", "design": {"dopant": "Nb", "codopant": "Tc", "share": 75}, "added_cations_1e14_per_cm2": {"Nb": 1.81, "Tc": 5.44}, "method": "Learned potentials made this structure. NEP89 quenched the two films, and PET-MAD relaxed them, and then, with every mass set to 25 u, melted the middle of the stack at 5000 K, held it at 3200 K for 4.5 ps, cooled it to 1400 K in 9 ps and then to 100 K, and relaxed it. r²SCAN at 500 eV (PAW, Γ point, dipole correction) then relaxed it for up to 12 steps, towards 0.12 eV/Å. Atoms tagged 0 stayed where the potentials put them, and those tagged 2 moved as one body. The undoped stacks' and crystalline oxides' values were calculated beforehand in the DFT code, with the same PAW files. A threshold shift is the vacuum step of a blank, which is the same stack with a layer of HfO₂, less this stack's. In trials with Tc alone, no chain of bonds joined the silica to the hafnia in 8 of 11 cells. The shift of such a cell is that of two separate faces with the oxide between them, and not of a bonded gate stack.", "check_against_measurements": "This method missed its check: for six elements, differences between mean shifts were 0.32 V off, where 0.25 was allowed and predicting no change gives 0.44. That supports a large change's direction, and not its size. The other quantities are unchecked. No measured shift was compared for Nb. No measured shift was compared for Tc.", "limits": "There is no silicon channel, gate metal or fixed charge, and the layer was put at the interface by hand. The potentials have no explicit long-range electrostatics. PET-MAD's energies favour large dipoles more than r²SCAN's do, so it probably exaggerates differences between layers. The slab's free faces can set its gap. The melt's height is fixed by an assumed volume for each oxide, which the added thickness mostly repeats.", "note": "This is one small glass. Its step scatters from glass to glass by 0.6 to 1.2 V, depending on the layer, so only the mean of many is a prediction. A state's shares are as the DFT code divides it among the atoms, and another division would give other shares.", "zero_of_the_shifts": "The blank only adds HfO₂ to HfO₂, which should shift nothing, yet its vacuum step lies 0.26 ± 0.05 V from that of the stack with no layer, for an unknown cause. So the zero of these shifts is unsure by about that much, and those from the blank were mostly more negative than the measured ones.", "left_out_of_the_mean_because": "the gap was under 0.2 eV", "r2SCAN": {"vacuum_step_hafnia_less_silica_eV": 0.603, "slab_gap_eV": 0.043, "highest_filled_state_shares": {"O": 0.95, "Si": 0.0, "Hf": 0.05, "Tc": 0.0, "Nb": 0.0}, "lowest_empty_state_shares": {"O": 0.49, "Si": 0.02, "Hf": 0.0, "Tc": 0.49, "Nb": 0.0}, "threshold_shift_V": -2.278, "largest_force_left_eV_per_angstrom": 0.449, "dopants": {"Nb": {"effective_coordination_number": 5.29, "oxygen_bond_angstrom": 1.966, "share_of_its_oxygens_on_Si": 0.0, "share_of_its_oxygens_on_Hf": 0.92}, "Tc": {"effective_coordination_number": 3.9, "oxygen_bond_angstrom": 1.721, "share_of_its_oxygens_on_Si": 0.27, "share_of_its_oxygens_on_Hf": 0.23}}, "Si_O_Si_bridges": 44, "oxygens_on_one_Si": 8, "O_O_bonds": 0}, "structure_from_the_learned_potentials": {"cell_angstrom": [10.5, 10.5, 32.0], "elements": "O O O Si O O O Si Si Si O O O O Si O O O O O O O O O O Si Si O O O Si Si O Si O O Si O O O Si Si Si O Si O O Si O O O O O O O O Si O Si O O Si Si O Si O Si Si O Si O O O Hf O O Hf O O Hf O O O Hf O O Hf Hf Hf O O Hf Hf O O O Hf Hf O O O O O O O Hf O Hf Hf Hf O O O O O O O Hf O O Hf O O Hf O Hf O O O Hf Hf O Hf O O O O O O O O Hf Hf O O O Tc O Nb Nb O O O O O O Tc Tc O O O O O Tc O O O O O O O Tc O O O Tc O O", "tags": "1001110110101101100000101001101011100010000010100111001000101100001101112212211111121222211122112122221221111212122211112211211111112121122221211111111111111111111111111111111111", "positions_angstrom": [[8.686, 10.091, 11.887], [8.244, 7.063, 5.24], [1.873, 1.411, 7.059], [2.155, 4.529, 10.781], [1.741, 4.565, 12.327], [2.217, 6.056, 10.208], [1.326, 9.439, 7.328], [7.028, 6.161, 10.975], [10.254, 2.875, 9.637], [7.905, 9.722, 8.535], [7.205, 7.5, 20.287], [9.821, 8.393, 6.518], [8.002, 7.454, 11.362], [3.797, 0.704, 11.597], [4.308, 3.884, 6.448], [1.51, 9.98, 12.145], [5.956, 3.134, 9.95], [9.495, 9.501, 8.865], [7.973, 9.884, 5.324], [5.726, 4.216, 5.725], [7.394, 2.097, 5.592], [3.8, 10.243, 7.553], [9.506, 1.581, 13.372], [7.485, 3.846, 7.641], [7.341, 5.875, 9.403], [7.238, 3.66, 6.028], [0.405, 1.994, 6.808], [1.191, 3.526, 9.952], [7.118, 4.708, 11.742], [1.698, 5.361, 7.795], [5.044, 7.937, 12.363], [2.68, 9.256, 8.176], [3.644, 3.946, 10.588], [2.92, 9.894, 11.256], [9.958, 1.738, 10.758], [7.784, 0.582, 7.654], [1.443, 4.853, 6.264], [3.001, 4.612, 5.754], [3.438, 7.224, 16.379], [8.394, 4.509, 5.25], [8.338, 4.94, 8.499], [3.43, 1.327, 7.449], [1.965, 6.646, 8.734], [0.536, 7.417, 8.791], [7.543, 9.037, 11.392], [4.382, 4.26, 8.052], [9.221, 4.126, 9.591], [0.031, 8.687, 7.921], [7.431, 8.528, 7.497], [2.465, 9.735, 9.725], [3.688, 8.559, 11.728], [6.223, 9.066, 12.341], [0.649, 3.451, 6.172], [0.347, 5.81, 5.461], [7.094, 9.598, 9.916], [4.195, 2.248, 6.361], [9.213, 5.822, 5.776], [9.158, 5.789, 7.403], [6.501, 3.213, 11.478], [9.852, 1.128, 5.928], [1.543, 9.123, 17.833], [4.159, 1.712, 12.831], [8.248, 0.815, 6.101], [3.086, 7.684, 8.115], [8.273, 8.459, 6.081], [10.147, 2.132, 8.204], [3.376, 7.271, 14.812], [4.463, 3.306, 9.36], [3.798, 1.894, 8.921], [8.938, 1.217, 11.889], [2.988, 0.457, 16.282], [5.537, 6.721, 11.388], [9.182, 1.062, 24.484], [5.258, 9.899, 25.185], [4.041, 4.091, 14.731], [3.984, 2.756, 26.383], [5.458, 6.22, 24.872], [5.469, 2.403, 22.684], [1.362, 5.843, 18.759], [3.399, 4.529, 22.316], [0.796, 8.112, 22.169], [9.485, 7.953, 24.099], [9.449, 1.517, 16.291], [2.878, 7.782, 26.129], [2.031, 4.551, 20.81], [1.09, 4.432, 24.69], [5.352, 2.686, 24.842], [7.812, 1.02, 26.021], [0.42, 6.428, 24.672], [7.52, 0.089, 14.925], [5.215, 5.42, 22.368], [7.014, 0.759, 22.378], [2.638, 4.435, 25.992], [3.439, 9.737, 26.578], [8.973, 3.89, 24.194], [7.057, 7.031, 23.768], [0.019, 2.63, 24.949], [6.387, 4.002, 21.588], [6.057, 8.168, 25.674], [6.906, 6.007, 26.37], [3.844, 4.339, 24.347], [6.372, 4.405, 24.465], [5.926, 9.618, 23.177], [8.772, 9.54, 25.983], [1.183, 8.377, 25.22], [8.229, 5.977, 19.78], [0.053, 0.001, 22.54], [1.234, 1.428, 21.692], [2.639, 7.208, 18.287], [8.033, 7.641, 25.544], [0.507, 6.572, 16.244], [9.18, 2.689, 26.502], [2.912, 10.413, 21.83], [1.507, 2.765, 26.555], [1.608, 6.191, 26.433], [1.162, 0.773, 25.014], [8.002, 2.591, 21.889], [6.568, 8.018, 22.078], [8.633, 6.082, 17.709], [9.983, 4.854, 20.211], [10.269, 9.87, 24.421], [3.911, 7.809, 24.471], [6.664, 4.614, 19.624], [2.996, 8.359, 22.109], [6.195, 0.076, 26.76], [9.972, 9.116, 21.105], [2.819, 2.522, 22.437], [4.588, 3.483, 20.558], [2.355, 7.816, 20.221], [4.136, 1.512, 21.169], [1.328, 3.651, 19.146], [9.854, 7.422, 20.09], [7.944, 4.333, 25.868], [0.253, 2.675, 22.936], [6.475, 0.958, 24.456], [2.485, 6.33, 22.597], [0.014, 2.576, 20.539], [6.705, 2.772, 26.351], [9.336, 6.065, 25.88], [3.861, 0.96, 24.507], [4.063, 6.048, 26.391], [0.947, 6.318, 20.954], [2.737, 1.156, 26.153], [10.468, 3.966, 17.472], [5.422, 1.597, 16.814], [2.388, 1.84, 19.976], [4.636, 0.454, 15.877], [5.898, 0.666, 20.813], [9.579, 3.887, 21.964], [4.825, 4.525, 18.575], [0.663, 10.371, 19.991], [3.551, 10.479, 18.907], [7.571, 2.026, 11.662], [4.711, 0.784, 14.058], [2.52, 6.072, 14.142], [0.256, 7.497, 12.927], [2.523, 4.184, 14.035], [9.857, 5.39, 16.659], [10.465, 5.516, 22.653], [2.784, 2.447, 13.235], [5.614, 4.423, 17.05], [9.123, 4.934, 15.228], [1.208, 1.497, 17.8], [1.88, 0.166, 18.618], [8.128, 9.584, 21.808], [5.295, 2.797, 12.476], [4.732, 7.974, 21.475], [10.319, 9.684, 14.517], [1.361, 3.787, 15.161], [3.097, 3.754, 18.223], [4.285, 6.301, 18.835], [8.467, 1.484, 14.932], [4.712, 7.49, 13.893], [7.416, 2.785, 14.957], [8.025, 5.19, 21.723], [0.903, 8.91, 13.515], [2.415, 8.618, 14.442], [5.248, 9.44, 16.243]]}, "structure_after_r2SCAN": {"cell_angstrom": [10.5, 10.5, 32.0], "elements": "O O O Si O O O Si Si Si O O O O Si O O O O O O O O O O Si Si O O O Si Si O Si O O Si O O O Si Si Si O Si O O Si O O O O O O O O Si O Si O O Si Si O Si O Si Si O Si O O O Hf O O Hf O O Hf O O O Hf O O Hf Hf Hf O O Hf Hf O O O Hf Hf O O O O O O O Hf O Hf Hf Hf O O O O O O O Hf O O Hf O O Hf O Hf O O O Hf Hf O Hf O O O O O O O O Hf Hf O O O Tc O Nb Nb O O O O O O Tc Tc O O O O O Tc O O O O O O O Tc O O O Tc O O", "tags": "1001110110101101100000101001101011100010000010100111001000101100001101112212211111121222211122112122221221111212122211112211211111112121122221211111111111111111111111111111111111", "positions_angstrom": [[8.687, 10.124, 11.9], [8.244, 7.063, 5.24], [1.873, 1.411, 7.059], [2.181, 4.54, 10.839], [1.901, 4.61, 12.415], [2.21, 6.053, 10.21], [1.326, 9.439, 7.328], [7.055, 6.192, 10.951], [10.263, 2.882, 9.643], [7.905, 9.722, 8.535], [7.425, 8.256, 20.355], [9.821, 8.393, 6.518], [8.033, 7.48, 11.323], [3.835, 0.724, 11.531], [4.308, 3.884, 6.448], [1.536, 9.981, 12.126], [5.979, 3.15, 9.915], [9.495, 9.501, 8.865], [7.973, 9.884, 5.324], [5.726, 4.216, 5.725], [7.394, 2.097, 5.592], [3.8, 10.243, 7.553], [9.527, 1.663, 13.347], [7.485, 3.846, 7.641], [7.353, 5.902, 9.375], [7.238, 3.66, 6.028], [0.405, 1.994, 6.808], [1.178, 3.54, 10.034], [7.167, 4.736, 11.698], [1.698, 5.361, 7.795], [5.068, 7.94, 12.354], [2.68, 9.256, 8.176], [3.651, 3.953, 10.564], [2.955, 9.913, 11.237], [9.932, 1.731, 10.732], [7.784, 0.582, 7.654], [1.443, 4.853, 6.264], [3.001, 4.612, 5.754], [3.485, 7.573, 16.41], [8.394, 4.509, 5.25], [8.338, 4.94, 8.499], [3.43, 1.327, 7.449], [1.965, 6.646, 8.734], [0.536, 7.417, 8.791], [7.559, 9.055, 11.397], [4.382, 4.26, 8.052], [9.228, 4.131, 9.58], [0.031, 8.687, 7.921], [7.431, 8.528, 7.497], [2.458, 9.738, 9.718], [3.734, 8.582, 11.689], [6.256, 9.059, 12.359], [0.649, 3.451, 6.172], [0.347, 5.81, 5.461], [7.1, 9.615, 9.918], [4.195, 2.248, 6.361], [9.213, 5.822, 5.776], [9.158, 5.789, 7.403], [6.51, 3.258, 11.454], [9.852, 1.128, 5.928], [2.15, 9.721, 18.136], [4.222, 1.728, 12.771], [8.248, 0.815, 6.101], [3.086, 7.684, 8.115], [8.273, 8.459, 6.081], [10.147, 2.132, 8.204], [3.461, 7.256, 14.89], [4.472, 3.304, 9.357], [3.798, 1.894, 8.921], [8.924, 1.25, 11.886], [3.319, 0.239, 15.968], [5.566, 6.739, 11.361], [9.452, 1.867, 24.587], [5.529, 10.704, 25.287], [3.853, 3.595, 15.106], [4.255, 3.561, 26.485], [5.728, 7.024, 24.975], [5.753, 3.041, 22.618], [1.543, 6.56, 18.796], [3.448, 5.281, 22.539], [1.049, 8.908, 22.184], [9.751, 8.751, 24.202], [9.412, 2.23, 16.226], [3.148, 8.587, 26.231], [2.282, 5.364, 20.9], [1.36, 5.237, 24.792], [5.622, 3.491, 24.945], [8.082, 1.824, 26.123], [0.691, 7.234, 24.775], [7.609, 0.463, 15.113], [5.225, 5.766, 22.024], [7.28, 1.486, 22.511], [2.908, 5.24, 26.094], [3.709, 10.542, 26.68], [9.225, 4.646, 24.267], [7.292, 7.779, 23.824], [0.29, 3.435, 25.052], [6.616, 4.552, 21.36], [6.328, 8.973, 25.776], [7.177, 6.812, 26.472], [4.114, 5.144, 24.449], [6.643, 5.21, 24.568], [6.262, 10.352, 23.374], [9.042, 10.346, 26.085], [1.454, 9.182, 25.322], [8.436, 6.73, 19.852], [0.325, 0.773, 22.628], [1.515, 2.172, 21.774], [3.01, 7.743, 18.476], [8.303, 8.446, 25.646], [0.537, 6.923, 15.939], [9.451, 3.494, 26.604], [3.138, 11.068, 21.852], [1.777, 3.57, 26.657], [1.879, 6.996, 26.536], [1.432, 1.578, 25.116], [8.279, 3.27, 21.901], [6.871, 8.836, 22.168], [8.913, 6.736, 17.749], [10.207, 5.605, 20.293], [10.54, 10.674, 24.523], [4.182, 8.614, 24.573], [6.964, 5.356, 19.468], [3.249, 9.038, 22.309], [6.466, 0.881, 26.862], [10.236, 9.925, 21.143], [3.169, 3.248, 22.349], [5.249, 3.614, 20.033], [2.759, 8.316, 20.409], [4.47, 2.074, 21.123], [1.526, 4.45, 19.284], [10.071, 8.19, 20.179], [8.214, 5.138, 25.97], [0.598, 3.481, 23.029], [6.745, 1.763, 24.558], [2.574, 7.099, 22.929], [0.268, 3.35, 20.654], [6.976, 3.577, 26.453], [9.607, 6.87, 25.982], [4.132, 1.765, 24.609], [4.333, 6.852, 26.494], [1.112, 7.102, 21.066], [3.008, 1.961, 26.255], [10.724, 4.544, 17.543], [5.6, 1.558, 16.69], [2.567, 2.527, 19.977], [4.97, 0.373, 15.691], [6.156, 1.038, 21.006], [9.803, 4.615, 22.053], [5.092, 4.963, 18.478], [0.891, 11.158, 19.993], [4.02, 11.354, 19.034], [7.55, 2.045, 11.665], [4.985, 0.806, 13.872], [2.761, 5.851, 14.467], [0.102, 7.582, 12.856], [2.537, 4.031, 14.174], [9.955, 5.856, 16.674], [10.623, 6.28, 22.725], [2.809, 2.378, 13.202], [5.732, 4.672, 16.893], [9.034, 5.201, 15.449], [1.839, 1.869, 17.535], [2.314, 0.85, 18.781], [8.444, 10.346, 21.936], [5.258, 2.916, 12.41], [5.008, 8.531, 21.819], [10.408, 9.745, 14.514], [1.166, 3.666, 15.03], [3.253, 4.444, 18.277], [4.678, 6.805, 18.754], [8.478, 1.895, 14.88], [4.715, 7.468, 13.859], [7.392, 3.131, 14.582], [8.163, 5.839, 21.712], [0.891, 8.907, 13.467], [2.385, 8.436, 14.267], [5.656, 9.382, 16.025]]}, "run_times": ["melt and quench of 2 cells with the learned potential PET-MAD, 64 runs (178 atoms): 2,289 to 5,426 s each on 4 vCPUs (AMD EPYC, Intel Xeon).", "r²SCAN relaxation, 127 runs (178 atoms): 216 to 880 s each on 16 vCPUs (AMD EPYC, Intel Xeon).", "HSE06 single point, 4 runs (178 atoms): 954 to 1,669 s each on 16 vCPUs (AMD EPYC, Intel Xeon)."]}